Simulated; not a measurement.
{"formula": "K2SnO3", "space_group": "Pnma", "property": "electric field gradients and quadrupole couplings", "method": {"name": "r²SCAN", "program": "dft", "known_error": "In our tests on 74 crystals, 83 quadrupole couplings of various elements lay typically 10% from the measured ones, and within 25% four times in five, though small ones can be far off."}, "notes": ["The gradients are for atoms at rest. Vzz is the tensor's principal value of largest size. A coupling is the size of eQVzz/h, for the isotope's tabulated quadrupole moment Q (Stone, IAEA, INDC(NDS)-0833, 2021). A site's number counts its element's sites in the structure's order.", "Spin–orbit coupling is left out, which can move the gradients at and beside Sn. In our tests it moved some heavy elements' by next to nothing, and Bi's in Bi₂Se₃ by over half.", "The remaining notes are on the crystal's structure and ground state.", "The gap in r²SCAN is typically 20 to 30% too narrow, by our tests."], "caution": "Some of these results are doubtful; see the notes after them.", "structure": {"cell": {"a": 5.756, "b": 10.344, "c": 7.035}, "sites": [["K", "8d", 0.2334, 0.0879, 0.1135], ["Sn", "4c", 0.2683, 0.25, 0.6602], ["O", "4c", 0.3401, 0.25, 0.392], ["O", "8d", 0.0075, 0.1207, 0.7262]], "relaxed_in": "r²SCAN", "starting_structure": "a measured one from the Crystallography Open Database"}, "values": {"sites": {"K": {"Vzz_1e21_V_per_m2": 1.79, "asymmetry": 0.4, "Vzz_axis": "at 61° to its shortest bond (to O)", "isotope": "39K", "quadrupole_coupling_size_MHz": 2.6, "highest_NQR_line_MHz": 1.34}, "Sn": {"Vzz_1e21_V_per_m2": -8.08, "asymmetry": 0.49}, "O1": {"Vzz_1e21_V_per_m2": 8.95, "asymmetry": 0.13, "isotope": "17O", "quadrupole_coupling_size_MHz": 5.54, "highest_NQR_line_MHz": 1.66}, "O2": {"Vzz_1e21_V_per_m2": 5.57, "asymmetry": 0.98, "isotope": "17O", "quadrupole_coupling_size_MHz": 3.45, "highest_NQR_line_MHz": 0.916}}}, "ground_state": {"method": "r²SCAN", "program": "dft", "energy_above_hull_meV_per_atom": 0, "magnetic_order": "none"}, "notes_on_the_results": {"notes": ["Where the asymmetry is near 1, Vzz's sign and axis say little."]}, "run_times": {"this_property": ["r²SCAN single point with electric field gradients (24 atoms, 96 k-points): 9 s on 16 vCPUs (AMD EPYC)."]}}